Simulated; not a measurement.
{"formula": "LiMn(CO3)(SO4)", "space_group": "P2_1", "property": "electric field gradients and quadrupole couplings", "method": {"name": "r²SCAN+U (U = 1.7 eV on Mn)", "program": "dft", "known_error": "In our tests on 74 crystals, none a known magnet or with a U, 83 quadrupole couplings lay typically 10% from the measured ones, but small ones can be far off, and in four salts with nearly degenerate d orbitals Fe's Mössbauer splittings were mostly 1.6 to 3 times too large."}, "notes": ["The gradients are for atoms at rest. Vzz is the tensor's principal value of largest size. A coupling is the size of eQVzz/h, for the isotope's tabulated quadrupole moment Q (Stone, IAEA, INDC(NDS)-0833, 2021). A site's number counts its element's sites in the structure's order.", "The gradients are those of the magnetic state, whose order, uneven filling of the orbitals or slight distortion can give a site a gradient or an asymmetry that the structure's symmetry forbids. Where it makes a site's atoms differ, the largest is given. An NQR line leaves out the hyperfine field of that order, which would split it.", "The remaining notes are on the crystal's structure and ground state.", "In our tests on oxides, the gap in r²SCAN with a U missed measured ones by 0.5 eV on average, and was about as often too wide as too narrow.", "r²SCAN+U can choose the wrong magnetic order, or give one to a crystal that really has none."], "caution": "Some of these results are doubtful; see the notes after them.", "values": {"sites": {"Li": {"Vzz_1e21_V_per_m2": 0.154, "asymmetry": 0.94, "isotope": "7Li", "quadrupole_coupling_size_MHz": 0.149, "highest_NQR_line_MHz": 0.085}, "Mn": {"Vzz_1e21_V_per_m2": 3.69, "asymmetry": 0.89, "Vzz_axis": "at 52° to its shortest bond (to O)", "isotope": "55Mn", "quadrupole_coupling_size_MHz": 29.5, "highest_NQR_line_MHz": 7.93}, "C": {"Vzz_1e21_V_per_m2": 2.75, "asymmetry": 0.63}, "S": {"Vzz_1e21_V_per_m2": -2.61, "asymmetry": 0.6, "isotope": "33S", "quadrupole_coupling_size_MHz": 4.38, "highest_NQR_line_MHz": 2.32}, "O1": {"Vzz_1e21_V_per_m2": 9.45, "asymmetry": 0.85, "isotope": "17O", "quadrupole_coupling_size_MHz": 5.85, "highest_NQR_line_MHz": 1.59}, "O2": {"Vzz_1e21_V_per_m2": 14.5, "asymmetry": 0.26, "isotope": "17O", "quadrupole_coupling_size_MHz": 8.98, "highest_NQR_line_MHz": 2.66}, "O3": {"Vzz_1e21_V_per_m2": 13.8, "asymmetry": 0.16, "isotope": "17O", "quadrupole_coupling_size_MHz": 8.56, "highest_NQR_line_MHz": 2.55}, "O4": {"Vzz_1e21_V_per_m2": 13.6, "asymmetry": 0.06, "isotope": "17O", "quadrupole_coupling_size_MHz": 8.45, "highest_NQR_line_MHz": 2.53}, "O5": {"Vzz_1e21_V_per_m2": -11.3, "asymmetry": 0.67, "isotope": "17O", "quadrupole_coupling_size_MHz": 6.98, "highest_NQR_line_MHz": 1.95}, "O6": {"Vzz_1e21_V_per_m2": 14.4, "asymmetry": 0.3, "isotope": "17O", "quadrupole_coupling_size_MHz": 8.93, "highest_NQR_line_MHz": 2.63}, "O7": {"Vzz_1e21_V_per_m2": 9.56, "asymmetry": 0.82, "isotope": "17O", "quadrupole_coupling_size_MHz": 5.92, "highest_NQR_line_MHz": 1.61}}}, "structure": {"cell": {"a": 4.99, "b": 6.721, "c": 8.513, "beta": 94.2}, "sites": [["Li", "2a", 0.2038, 0, 0.3166], ["Mn", "2a", 0.2306, 0.2737, 0.8436], ["C", "2a", 0.295, 0.2675, 0.5715], ["S", "2a", 0.2531, 0.777, 0.9145], ["O", "2a", 0.0592, 0.2802, 0.6317], ["O", "2a", 0.1243, 0.7878, 0.0667], ["O", "2a", 0.1586, 0.6014, 0.8247], ["O", "2a", 0.2022, 0.9559, 0.8216], ["O", "2a", 0.3295, 0.2253, 0.4352], ["O", "2a", 0.4507, 0.2551, 0.0428], ["O", "2a", 0.488, 0.2965, 0.6838]], "relaxed_in": "r²SCAN+U (U = 1.7 eV on Mn)", "starting_structure": "a calculated one from the Materials Project"}, "ground_state": {"method": "r²SCAN+U", "program": "dft", "energy_above_hull_meV_per_atom": 63, "magnetic_order": "antiferromagnetic"}, "notes_on_the_results": {"notes": ["By Löwdin's projections, Mn's d orbitals hold 5.00 electrons, and dxy + dx²−y² − (dxz + dyz)/2 − dz² is +0.20, with z along the axis of Vzz. These counts move charge from anions to cations, so they compare only between sites with like neighbours, and to about 0.03 electron. A positive imbalance makes Vzz more positive, but uneven p orbitals, which aren't counted, often outweigh it.", "Where the asymmetry is near 1, Vzz's sign and axis say little.", "The remaining notes are on the crystal's structure and ground state.", "The electrons with a U may settle in several states, and this is the lowest that a search found in this cell."]}, "run_times": {"this_property": ["r²SCAN+U single point with electric field gradients (44 atoms, 72 k-points, spin-polarised): 4.7 min on 16 vCPUs (Intel Xeon).", "r²SCAN+U single point (44 atoms, 72 k-points, spin-polarised): 90 s on 16 vCPUs (AMD EPYC).", "Together these used 99 vCPU-minutes."]}}